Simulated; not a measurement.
{"material": "amorphous Al₅₈Ti₄₂ oxide", "nominal_atomic_percent": {"Al": 21.4, "O": 63.1, "Ti": 15.5}, "how_its_cells_were_made": "The learned potential PET-MAD-S 1.6 cooled 6 melts of about 102 atoms (starting temperature 3100 to 3500 K) at 68 to 77 K/ps, with its pressure corrected to DFT's, to 45% of their starting temperature, and then to 300 K in a few ps. VASP, in r²SCAN+rVV10 without spin, then relaxed each glass's atoms and volume at 0 K. Springs kept the hot anions from pairing. So fast a quench leaves more disorder than a real glass has, and the composition may really crystallise or unmix.", "cells": 6, "density": {"method": "The volume that VASP's r²SCAN+rVV10 gave after the learned potential's quench.", "known_error": "It was 4% from the measured density (root mean square) in 45 oxide glasses and dense films.", "g_per_cm3": 3.52}, "thermal_conductivity": {"method": "Calculated by the harmonic theory of Allen and Feldman, in r²SCAN+rVV10 without spin, by our plane-wave PAW DFT code. That relaxed each cell's atoms again at its volume, to 0.003 eV/Å, and found its force constants by perturbation theory, at 500 eV and Γ. They were interpolated to 4×4×4 wavevectors, with the long-ranged forces of the Born charges. A mode's diffusivity sums its couplings to the others by the heat flux, and we gave that sum's delta function a Gaussian's standard deviation of 1.3 to 1.4 meV, which is four spacings of the lower half of the modes. The modes have Bose–Einstein statistics, and the structure is frozen at every temperature. Anharmonicity, the long free paths of sound waves, any electrons' heat and a film's interfaces are left out.", "known_error": "It usually reads low, and it failed its check on films. For about 55 bulk oxide glasses at room temperature, it gave a median 0.8 of the measured value, and 0.65 to 1.1 for eight in ten. About a quarter of those were measured as diffusivities, which we multiplied by our own heat capacities. For 19 oxide and nitride films the median was 0.8 too, but that range was 0.5 to 1.6, and it predicted the changes between one laboratory's films no better than assuming none. In–Zn and In–Ga–Zn oxides read 0.45 to 0.75, and no oxide of Hf or Zr could be checked. Other temperatures are nearly unchecked, and the cold values can be much lower still, as Si₃N₄'s was at 100 K.", "numerical_tests": "In tests on three to fourteen oxide cells each, other k-points, a higher cutoff or HSE06 moved the value at 300 K by under 2%. Twice the atoms moved Al₂O₃'s by 2%, and SiO₂'s by −1 ± 8%. VASP's force constants, with our own sum, agreed within 3% in two cells.", "cautions": ["Some of these results are doubtful; see the notes after them."], "at_300_k_w_per_m_k": 1.38, "its_standard_error_over_the_cells": 0.01, "by_cell_at_300_k_w_per_m_k": {"1": 1.35, "2": 1.43, "3": 1.35, "4": 1.39, "5": 1.4, "6": 1.36}, "thermal_diffusivity_at_300_k_mm2_per_s": 0.538, "by_temperature_w_per_m_k": {"100 K": 0.545, "150 K": 0.851, "200 K": 1.08, "250 K": 1.25, "300 K": 1.38, "400 K": 1.54, "500 K": 1.63, "600 K": 1.69}, "notes_on_the_results": {"cautions": ["In cell 2, some interpolated modes away from Γ are imaginary, and are left out."]}}, "minimum_thermal_conductivity": {"method": "Cahill and Pohl's formula, for comparison, with the speeds of sound from Voigt's averages of VASP's r²SCAN+rVV10 elastic constants. For those a learned potential proposed how the ions follow a strain.", "known_error": "For about 75 oxides and nitrides, the value at 300 K was a median 1.0 times the measured one, and 0.7 to 1.6 for eight in ten. Such cells' Young's moduli average about a fifth under the measured ones, so the speeds are probably a tenth low.", "longitudinal_and_transverse_speeds_km_per_s": [7.26, 3.87], "at_300_k_w_per_m_k": 1.3, "at_high_temperature_w_per_m_k": 1.7}, "thermodynamics": {"method": "Our harmonic sums over the same r²SCAN+rVV10 modes of our DFT code, at constant volume.", "known_error": "They weren't checked against measurements. They leave out anharmonicity, expansion, the glass transition and the configurational entropy.", "heat_capacity_j_per_g_k": {"100 K": 0.225, "150 K": 0.389, "200 K": 0.529, "250 K": 0.641, "300 K": 0.728, "400 K": 0.844, "500 K": 0.912, "600 K": 0.955}, "vibrational_entropy_at_300_k_j_per_k_and_mole_of_atoms": 14.7, "zero_point_energy_mev_per_atom": 83.9}, "vibrations": {"method": "Our sums over the same harmonic r²SCAN+rVV10 modes and Allen–Feldman diffusivities of our DFT code, with the cells pooled. A participation ratio is 1 where all atoms share a mode's energy equally.", "known_error": "They weren't checked against measurements. In four cells of various glasses, VASP's wavenumbers agreed within about 5 cm⁻¹ (root mean square). So small a cell describes the lowest band poorly, and overstates a localised mode's participation ratio.", "columns": ["per cent of the modes", "their mean diffusivity in mm²/s", "per cent of the conductivity at 300 K", "their mean participation ratio at Γ", "per cent of the infrared intensity at Γ, by the Born charges of every cell"], "by_wavenumber_per_cm": {"0 to 100": [3.2, 1.111, 9.5, 0.33, 0.5], "100 to 200": [12.1, 0.682, 21.5, 0.44, 3.5], "200 to 300": [15.9, 0.595, 22.9, 0.48, 8.5], "300 to 400": [15.5, 0.538, 18.2, 0.49, 14.3], "400 to 500": [13.5, 0.465, 11.9, 0.47, 17.7], "500 to 600": [12.6, 0.385, 7.7, 0.42, 20.4], "600 to 700": [9.9, 0.313, 4.0, 0.37, 16.3], "700 to 800": [8.0, 0.281, 2.3, 0.28, 10.4], "800 to 900": [6.5, 0.294, 1.5, 0.22, 5.8], "900 to 1000": [2.7, 0.246, 0.4, 0.09, 2.4], "1000 to 1100": [0.2, 0.039, 0.0, 0.02, 0.2]}}, "dielectric_response": {"method": "Perturbation theory in r²SCAN+rVV10 by our DFT code, on a shifted 2×2×2 mesh, with the ions' part from the harmonic modes at Γ. One soft mode can dominate that part in a cell, so these are medians over every cell.", "known_error": "These weren't themselves checked against measurements. In 356 oxide cells both constants were a median 2% above those of a method in VASP, whose static constant erred by about 25% against measured oxides. That one was 1.6 to 1.8 times too high for five of nine films with much La or Zr, and only 0.4 to 0.6 of the four highest measured constants, those of Nb₂O₅, SrTa₂O₆, LaLuO₃ and a bismuth borate.", "electronic_dielectric_constant": 3.94, "static_dielectric_constant": 16.6, "mean_born_charges_e": {"Al": 3.07, "O": -2.18, "Ti": 4.59}}, "run_times": ["r²SCAN+rVV10 relaxation, perturbation theory with a field and Allen–Feldman sums in our DFT code, 6 runs (100 to 103 atoms): 383 to 454 s each on 16 vCPUs (AMD EPYC)."]}